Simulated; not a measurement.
{"subject": "Diffusion of one N adatom on Cu(111)", "series": ["Adatoms on Cu(111), in which the adatom changes", "N adatoms on metals' close-packed faces, in which the substrate's metal changes"], "substrate": "The cell has Cu₆₄ and one adatom, in 10.07 × 10.07 Å at 60°, and is 21.7 Å high. It was cut from the fcc crystal (a = 3.561 Å in r²SCAN+rVV10), with close-packed rows along x, and its lowest 32 atoms are held. The clean slab was relaxed in each semilocal method, also from one random shake, which found nothing lower by over 0.02 eV. No other reconstruction was tried, whatever the real face does.", "method": {"r²SCAN+rVV10": "Plane-wave PAW in the DFT code, with a cutoff of 510 eV (the middle of a smooth one), 3 × 3 k-points centred on Γ, Gaussian smearing of 0.15 eV extrapolated to zero, and a dipole correction. Sites and saddles were run without spin, unless a test of each found a lower magnetic state. Each site and saddle is converged to 0.03 eV/Å on DFT's own forces, and each saddle's DFT curvature along its path is negative or nearly zero, unless a doubt says otherwise. Forces had an SCF tolerance of 1e-6 eV an atom, which is looser than the default. Each energy had the default, and the program's search for lower electronic states.", "PBEsol": "Converged in the same way at its own lattice constant (+0.1%), with a cutoff of 510 eV. Its points began at r²SCAN+rVV10's, and it had no search of its own for other sites or paths.", "RPBE": "Converged in the same way at its own lattice constant (+3.2%), with a cutoff of 510 eV. Its points began at r²SCAN+rVV10's, and it had no search of its own for other sites or paths.", "search": "The learned potential PET-MAD-S v1.6.0, corrected to this case's 9 r²SCAN+rVV10 points, proposed the structures. From 6 unlike places it found 2 sites and traced 2 paths between sites. Exchange with the surface's atoms isn't covered. Every energy here is DFT's, but which sites a saddle joins, and the stability of each point in other directions, rest on that corrected potential.", "left_out": "The energies have no zero-point or thermal part, and no spin–orbit coupling. The cell is neutral, and the surface has no defects but those named."}, "known_errors": ["Against 87 measured barriers on flat faces, mostly of metals, r²SCAN+rVV10's median error is 26% (0.08 eV), more often too high than too low, which misses our mark of 20%. Between cases that share an adatom or a substrate and differ by over 0.1 eV, it has the right order in 169 of 186 pairs, with a mean error of 47% of the mean difference. The measurements have errors too, and those of different laboratories sometimes differ severalfold. On the 67 that all three have, the median errors are 25% in r²SCAN+rVV10, 26% in PBEsol and 19% in RPBE.", "Against 26 measured adsorption energies of metal atoms, nearly all on metals, r²SCAN+rVV10's median error is 26% (0.53 eV; always guessing the measured median gives 15%), and it binds too strongly in 21. That misses our mark of 10%.", "A harder search from other starts, begun on another potential, was made for 24 random cases of this sort. It changed none of 31 barriers by over 0.03 eV, and 2 more had a value in only one of the searches. Rearranged structures are only met by chance, and it met one over 0.1 eV below the usual search's lowest in 1 of those cases. In one its lowest site was 1.6 eV (20%) higher.", "In 15 random cases on flat metals, two more layers with a finer k-mesh and more vacuum changed barriers by a mean of 0.01 eV (2% of their mean size) and at most 0.03 eV, and adsorption energies by a mean of 0.04 eV (1% or less of their mean size) and at most 0.14 eV. In 1 case the larger cell gave no barrier. In one more the two cells' lowest sites were unlike structures, 2.8 eV apart.", "In 11 random cases on flat metals, a wider cell changed barriers by a mean of 0.01 eV (3% of their mean size) and at most 0.07 eV, and adsorption energies by a mean of 0.04 eV (1% of their mean size) and at most 0.11 eV. In one more the two cells' lowest sites were unlike structures, 1.1 eV apart."], "meanings": "An adsorption energy is from the clean slab and the free atom, and is negative where the atom binds. A barrier for hopping is the highest saddle on the lowest route that was found from the adatom's lowest site to a copy of it, less that site's energy. A structure counts as rearranged, and not as a site, if an atom of the slab has left its place, or if the adatom lies over 2 Å below where it would touch the slab from above (by covalent radii).", "energies_eV": {"barrier for hopping, in the easiest direction": {"r²SCAN+rVV10": 0.272, "PBEsol": 0.286, "RPBE": 0.28}, "adsorption energy": {"r²SCAN+rVV10": -3.424, "PBEsol": -4.12, "RPBE": -3.303}}, "agreement_between_methods": ["The barrier for hopping spans 0.014 eV among these 3 methods, or 5% of their mean size.", "The adsorption energy spans 0.817 eV among these 3 methods, or 23% of their mean size.", "They agree on the sign of each energy that more than one of them gives."], "rates_per_second": {"about": "At 25, 100, 250 and 400 °C, for crossing one copy of that saddle from the site that its barrier counts from, by transition-state theory with no tunnelling or recrossing. Every method takes r²SCAN+rVV10's prefactors, which treat the adatom alone, on a held slab, as a quantum harmonic oscillator. The prefactors haven't been checked against measurements, and an error of 0.1 eV in a barrier changes a rate 49-fold at 25 °C and 5.6-fold at 400 °C.", "hopping, in the easiest direction": {"prefactor": "1.3e13, 1.2e13, 1.2e13, 1.2e13 (from vibrations of 14.3, 14.3 and 14.9 THz at the site, and 13.2 and 19.5 THz across the saddle)", "r²SCAN+rVV10": "3.3e8, 2.6e9, 2.9e10, 1.1e11", "PBEsol": "1.9e8, 1.7e9, 2.1e10, 8.7e10", "RPBE": "2.4e8, 2.1e9, 2.4e10, 9.6e10", "fastest_over_slowest": "1.7, 1.5, 1.4, 1.3"}}, "routes_in_r²SCAN+rVV10": {"barrier for hopping, in the easiest direction": "Routes of this height span the whole plane. On the corrected potential one of them has 2 moves, of 1.5 and 1.5 Å, and advances by (2.5, 0.0) Å."}, "sites_and_saddles_in_r²SCAN+rVV10": {"lowest site": {"place": "an fcc hollow (above no atom of the second layer)", "nearest_neighbours_A": "3 Cu at 1.82", "height_over_the_clean_slab's_outermost_atom_A": 1.07, "most_displaced_atom_of_the_slab": "Cu, by 0.13 Å", "adatom's_Bader_charge_e": -0.96, "adatom's_Hirshfeld_moment_muB": 0.0, "change_in_the_work_function_eV": 0.21, "atoms_around_the_adatom_A": "N 0.00 0.00 0.00; Cu 0.00 1.54 -0.98; Cu -1.33 -0.77 -0.98; Cu 1.33 -0.77 -0.98; Cu 2.54 1.47 -1.07; Cu 0.00 -2.94 -1.07; Cu -2.55 1.47 -1.07; Cu 0.00 -1.44 -3.08; Cu -1.25 0.72 -3.08; Cu 1.25 0.72 -3.08; Cu -3.80 -0.73 -1.09; Cu -1.26 3.66 -1.09; Cu 1.26 3.66 -1.09; Cu 3.80 -0.74 -1.09; Cu -2.54 -2.92 -1.09; Cu 2.54 -2.92 -1.09"}, "saddle of the hop": {"energy_over_the_lowest_site_eV": 0.272, "place": "a bridge", "nearest_neighbours_A": "2 Cu at 1.79, 1 Cu at 2.01", "height_over_the_clean_slab's_outermost_atom_A": 0.96, "most_displaced_atom_of_the_slab": "Cu, by 0.27 Å", "adatom's_Bader_charge_e": -1.01, "adatom's_Hirshfeld_moment_muB": 0.0, "change_in_the_work_function_eV": 0.13, "adatom's_rough_share_of_the_motion_along_the_path": 0.7, "atoms_around_the_adatom_A": "N 0.00 0.00 0.00; Cu -0.89 1.24 -0.93; Cu 0.63 -1.39 -0.93; Cu 1.61 0.93 -0.77; Cu -1.85 -1.07 -0.82; Cu 0.49 0.29 -2.97; Cu 3.09 -1.19 -0.97; Cu 0.51 3.27 -0.97; Cu -0.74 -1.89 -2.97; Cu -2.01 0.30 -2.98; Cu -3.34 1.05 -0.97; Cu -0.76 -3.41 -0.97; Cu -0.75 2.50 -3.00; Cu 1.79 -1.90 -3.01; Cu -2.05 3.27 -0.98; Cu 1.81 -3.41 -0.98"}, "other site 1": {"energy_over_the_lowest_site_eV": 0.118, "place": "an hcp hollow (above an atom of the second layer)", "nearest_neighbours_A": "3 Cu at 1.82", "height_over_the_clean_slab's_outermost_atom_A": 1.08, "most_displaced_atom_of_the_slab": "Cu, by 0.13 Å", "adatom's_Bader_charge_e": -0.97, "adatom's_Hirshfeld_moment_muB": 0.0, "change_in_the_work_function_eV": 0.21, "atoms_around_the_adatom_A": "N 0.00 0.00 0.00; Cu -1.33 0.77 -0.98; Cu 1.33 0.77 -0.98; Cu 0.00 -1.54 -0.98; Cu 0.00 0.00 -3.09; Cu 0.00 2.94 -1.09; Cu -2.55 -1.47 -1.09; Cu 2.55 -1.47 -1.09; Cu -1.26 2.17 -3.10; Cu -1.25 -2.18 -3.10; Cu 1.26 2.17 -3.10; Cu 2.51 0.01 -3.10; Cu 1.25 -2.18 -3.11; Cu -2.51 0.01 -3.11; Cu -2.54 2.92 -1.10; Cu 3.80 0.74 -1.10; Cu 2.54 2.92 -1.10; Cu -3.80 0.74 -1.10; Cu -1.26 -3.66 -1.10; Cu 1.26 -3.66 -1.10"}}, "clean_surface": {"work_function_eV": {"r²SCAN+rVV10": 4.93, "PBEsol": 4.93, "RPBE": 4.6}, "top_layer's_d_band_centre_from_the_Fermi_level_eV": {"r²SCAN+rVV10": {"Cu": -2.63}}}, "free_atom": {"moment_muB": {"r²SCAN+rVV10": 3.0, "PBEsol": 3.0, "RPBE": 3.0}}, "run_times": ["r²SCAN+rVV10 relaxation of a bulk metal in the DFT code (1 atoms): 8 s on 8 vCPUs (AMD EPYC).", "r²SCAN+rVV10 relaxation of a clean slab (64 atoms): 268 s on 16 vCPUs (AMD EPYC).", "search for sites and paths on the learned potential PET-MAD-S v1.6.0 (65 atoms): 83 s on 8 vCPUs (Intel Xeon).", "r²SCAN+rVV10 single points that steer the search in the DFT code (65 atoms): 349 s on 16 vCPUs (AMD EPYC 9755).", "search for sites and paths on the learned potential PET-MAD-S v1.6.0, corrected to the DFT points so far, 2 runs (65 atoms): 176 to 216 s each on 8 vCPUs (AMD EPYC).", "r²SCAN+rVV10 points that settle a minimum, and its search for lower states, in the DFT code, 2 runs (65 atoms): 442 to 643 s each on 16 vCPUs (Intel Xeon).", "r²SCAN+rVV10 points that settle a saddle, and its search for lower states, in the DFT code (65 atoms): 495 s on 16 vCPUs (AMD EPYC).", "r²SCAN+rVV10 single point of a clean slab, with the search for lower states, in the DFT code (64 atoms): 305 s on 16 vCPUs (AMD EPYC).", "r²SCAN+rVV10 states of a free atom in the DFT code (1 atoms): 41 s on 8 vCPUs (AMD EPYC).", "r²SCAN+rVV10 single points for the adatom's vibrations in the DFT code, 2 runs (65 atoms): 316 to 428 s each on 16 vCPUs (AMD EPYC 9755, Intel Xeon 6975P-C).", "PBEsol relaxation of a bulk metal in the DFT code (1 atoms): 7 s on 8 vCPUs (AMD EPYC).", "PBEsol relaxation of a clean slab, 2 runs (64 atoms): 11 to 136 s each on 16 vCPUs (AMD EPYC).", "PBEsol single point of a clean slab, with the search for lower states, in the DFT code (64 atoms): 223 s on 16 vCPUs (AMD EPYC).", "PBEsol states of a free atom in the DFT code (1 atoms): 15 s on 8 vCPUs (AMD EPYC).", "PBEsol points that settle a minimum, and its search for lower states, in the DFT code, 2 runs (65 atoms): 255 to 375 s each on 16 vCPUs (AMD EPYC, AMD EPYC 9755).", "PBEsol points that settle a saddle, and its search for lower states, in the DFT code (65 atoms): 483 s on 16 vCPUs (AMD EPYC 9755).", "RPBE relaxation of a bulk metal in the DFT code (1 atoms): 6 s on 8 vCPUs (AMD EPYC).", "RPBE relaxation of a clean slab, 2 runs (64 atoms): 14 to 157 s each on 16 vCPUs (AMD EPYC).", "RPBE single point of a clean slab, with the search for lower states, in the DFT code (64 atoms): 282 s on 16 vCPUs (AMD EPYC).", "RPBE states of a free atom in the DFT code (1 atoms): 16 s on 8 vCPUs (AMD EPYC).", "RPBE points that settle a minimum, and its search for lower states, in the DFT code, 2 runs (65 atoms): 365 to 376 s each on 16 vCPUs (AMD EPYC, Intel Xeon 6975P-C).", "RPBE points that settle a saddle, and its search for lower states, in the DFT code (65 atoms): 270 s on 16 vCPUs (AMD EPYC)."]}